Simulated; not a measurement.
{"formula": "Gd2Mo2O7", "space_group": "I4_1/a", "property": "a calculation that gave no result", "of": {"calculation": "a search for hops in a learned potential", "settings": {"ion": "O", "by": "interstitial"}}, "method": {"name": "a search for hops in a learned potential, for the crystal as relaxed in r²SCAN+U (U = 2.7 eV on Mo)", "program": "UPET 0.3.1, and the DFT code"}, "notes": ["The remaining notes are on the crystal's structure and ground state.", "The gap in r²SCAN+U may be too narrow, but a U on Mo or W can also open a gap in a crystal that is really a metal.", "r²SCAN+U can choose the wrong magnetic order, or give one to a crystal that really has none.", "With a U, an order of the d orbitals can distort a crystal far more than it really does."], "caution": "The crystal's structure or ground state is in some doubt; see the notes after the results.", "structure": {"origin_choice": 2, "cell": {"a": 7.346, "c": 10.361}, "sites": [["Gd", "8c", 0, 0, 0], ["Mo", "8d", 0, 0, 0.5], ["O", "4a", 0, 0.25, 0.125], ["O", "8e", 0, 0.25, 0.4153], ["O", "16f", 0.2086, 0.0366, 0.6328]], "relaxed_in": "r²SCAN+U (U = 2.7 eV on Mo)", "starting_structure": "a calculated one from the Materials Project"}, "ground_state": {"method": "r²SCAN+U", "program": "dft", "energy_above_hull_meV_per_atom": 0, "magnetic_order": "ferromagnetic"}, "notes_on_the_results": {"notes": ["No barrier is given for interstitial O, since the search in the learned potential failed to reach the saddle of a hop that may decide the barrier. So DFT had no sound path to calculate. The search ran in the learned potential PET-OMat, in a supercell of 88 atoms that repeats every 10.4 Å, with the crystal's lattice held. The interstitial and its saddles were then relaxed again in a cell of 176 atoms (12.7 Å), whose energies are given. The potential has no notion of charge. The interstitial can rest in several forms. Form A is at (0.00, 0.25, 0.63), with 4 Mo at 2.11 Å and 6 O at 2.42 Å. Form B, which is 0.01 eV higher, is a pair of O atoms 2.36 Å apart that share one O2 site. Form C, which is 0.01 eV higher, is a pair of O atoms 2.32 Å apart that share one O3 site. Form D, which is 3.14 eV higher, is at (0.00, 0.40, 0.20), with 1 O at 1.48 Å. Form E, which is 3.18 eV higher, is a pair of O atoms 1.53 Å apart that share one O3 site. Form F, which is 3.17 eV higher, is a pair of O atoms 1.50 Å apart that share one O3 site. Form G, which is 3.19 eV higher, is a pair of O atoms 1.49 Å apart that share one O2 site. Form H, which is 3.20 eV higher, is a pair of O atoms 1.43 Å apart that share one O3 site. Energies are counted from the interstitial's lowest form. The interstitial's lowest hops are one from form A to form B, in which 2 atoms move together, by 1.39 and 1.06 Å, with its saddle at 1.62 eV; one from form B to form D, in which 2 atoms move together, by 1.27 and 1.12 Å, at 3.15 eV; one from form B to form F, in which 3 atoms move together, by 1.72, 1.39 and 0.81 Å, at 3.21 eV; one from form A to form G, in which 2 atoms move together, by 1.68 and 0.84 Å, at 3.21 eV; one from form E to form H, in which 3 atoms move together, by 1.72, 0.80 and 0.79 Å, at 3.22 eV. Of 80 candidate hops, 12 were followed to a saddle. As the potential relaxes them, without DFT, the hops that it followed to a saddle cross the crystal in all three directions at 3.34 eV, which is at best an upper limit. That figure doesn't count as a value. Halfway along, and roughly relaxed by the potential in the smaller cell, 2 hops whose saddles weren't reached lie at 0.85 eV (though its saddle is probably over 1.49) and 2.22 eV. The search broke down there, so that is no result. Every barrier, place, length and energy here, but the perfect crystal's, comes from structures that the learned potential relaxed and DFT didn't. Fixed settings of the search for hops, unless a run says otherwise: BFGS relaxes the defect's forms to 0.015 eV/Å or for 150 steps, whichever comes first. A band starts with 5 to 9 images between its ends, and has springs of 1 eV/Å² and the improved tangent. FIRE moves it to 0.3 eV/Å or for 25 steps, and then, with its top image climbing and looser limits for the others, to 0.04 eV/Å or for 80 steps. A band that passes a resting place is split there. A top image that hasn't settled is then moved on its own, by BFGS. A hop is given up if its ends relax to other places, if over 0.12 eV/Å is left on its top image, or if an atom jumps over 2.2 Å between images. In a larger cell BFGS relaxes each form and saddle to 0.01 eV/Å or for 110 steps, with a saddle kept from moving along its band. Any band still running 120 minutes into the search is stopped, and so is any relaxation at 180 minutes. Within one search, any second potential only recalculates the energies, with no atom moved, and its figures aren't given here.", "In hindsight, the atoms don't move in step in the hops whose moves are 1.72, 1.39 and 0.81 Å; and 1.68 and 0.84 Å; and 1.72, 0.80 and 0.79 Å, though they're said to move together. At the top of each path, at least one of them has under a third of the fastest one's pace, for the length of its move.", "The remaining notes are on the crystal's structure and ground state.", "The crystal's relaxation began in space group Fd-3m with 22 atoms in the primitive cell, and didn't keep that symmetry.", "One compound that might be among its lowest competing phases, Gd₄Mo₄O₁₁ (from the Materials Project, space group Pbam, with 76 atoms in its primitive cell), went uncalculated, so the energy above the hull may be too low."]}, "run_times": {"this_calculation": ["The learned potential PET-OMat, relaxations and nudged elastic bands for an interstitial's hops (89 atoms, at least 12 paths, minima and saddles relaxed again with 177 atoms): 2.0 h on 16 vCPUs (AMD EPYC)."]}}